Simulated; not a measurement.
{"formula": "Ca4AsBr5", "space_group": "C2/m", "property": "relaxed structure and formation energy", "method": {"name": "r²SCAN+rVV10", "program": "dft"}, "notes": ["A learned potential took the relaxation's first steps, and DFT finished it. No distortion of lower symmetry was looked for, except any that an order of spins or orbitals brings, so the crystal may be unstable against one.", "The hull is built from a list of measured and predicted phases of these elements, in the same method. Most of those were relaxed by a learned potential and then loosely by DFT, which in a few left the potential's cell as it was.", "A label such as Ca1 counts that element's sites, in the structure's order.", "The formation energy is relative to fcc Ca, grey As and solid Br₂.", "Our list of phases has no other structure of this formula, so none was compared.", "The gap of a halide in r²SCAN+rVV10 is typically 25 to 35% too narrow, by our tests."], "values": {"formation_energy_eV_per_atom": -2.122, "energy_above_hull_meV_per_atom": 2, "cohesive_energy_eV_per_atom": 4.05, "band_gap_eV": 2.15, "gap_is_direct": false, "least_direct_gap_eV": 2.19, "density_g_per_cm3": 3.45, "volume_Å3_per_atom": 30.52, "magnetic_order": "none", "dimensions_of_bonding": 3, "is_polar": false, "nearest_neighbours_Å": {"Ca–As": 2.87, "Ca–Br": 2.88}, "neighbours": {"Ca1": "1 As at 2.87 Å and 5 Br (2 at 2.88, 1 at 2.97 and 2 at 2.99 Å) [CaAsBr₅ octahedron, angles 82 to 94°]", "Ca2": "2 As at 2.89 Å and 4 Br (1 at 2.93, 1 at 3.01 and 2 at 3.02 Å) [CaAs₂Br₄ octahedron, angles 88 to 94°]", "As": "6 Ca (2 at 2.87 and 4 at 2.89 Å)", "Br1": "4 Ca at 3.02 Å", "Br2": "4 Ca (1 at 2.97, 2 at 2.99 and 1 at 3.01 Å)", "Br3": "3 Ca (2 at 2.88 and 1 at 2.93 Å)"}, "shortest_distances_of_other_pairs_Å": {"Ca–Ca": 3.94}, "lowest_mixture_of_other_formulas": [{"formula": "Ca3AsBr3", "space_group": "I4_132", "share_of_atoms": 0.7, "formation_energy_eV_per_atom": -2.05, "structure_is_by_analogy": true}, {"formula": "CaBr2", "space_group": "R-3m", "share_of_atoms": 0.3, "formation_energy_eV_per_atom": -2.298, "structure_is_from": "Alexandria"}], "energy_above_that_mixture_meV_per_atom": 2}, "structure": {"cell": {"a": 18.193, "b": 4.222, "c": 8.247, "beta": 105.53}, "sites": [["Ca", "4i", 0.1636, 0, 0.1048], ["Ca", "4i", 0.497, 0, 0.7597], ["As", "2a", 0, 0, 0], ["Br", "2c", 0, 0, 0.5], ["Br", "4i", 0.3311, 0, 0.1484], ["Br", "4i", 0.3301, 0, 0.655]], "relaxed_in": "r²SCAN+rVV10", "before_relaxation": {"source": "a calculated one from the Alexandria database", "space_group": "C2/m", "cell": {"a": 18.495, "b": 4.277, "c": 8.444, "beta": 104.39}, "sites": [["Ca", "4i", 0.1615, 0, 0.1014], ["Ca", "4i", 0.4989, 0, 0.7634], ["As", "2a", 0, 0, 0], ["Br", "2c", 0, 0, 0.5], ["Br", "4i", 0.33, 0, 0.1433], ["Br", "4i", 0.3342, 0, 0.6652]]}}, "notes_on_the_results": {"notes": ["Through its 1 As and 5 Br, Ca1 shares edges with 8 Ca, and corners with 2 Ca (Ca–As/Br–Ca 173 to 180°). Through its 2 As and 4 Br, Ca2 shares edges with 8 Ca, and corners with 5 Ca (Ca–As/Br–Ca 173 to 180°).", "The CaBr₂ in the mixture lies 7 meV per atom below a measured form, which is in space group Pnnm (COD 4031227).", "The relaxed crystal is itself among the listed phases, one from Alexandria.", "No moments survive from a start with parallel spins.", "The band gap is indirect, from Γ to the zone-boundary point k = (1, 0, 0). The least direct gap lies at the zone-boundary point k = (1, 0, 0). Here k is in the reciprocal axes of the conventional cell."], "on_the_method": {"known_error": "On compounds with a large volume per atom in our tests, it missed measured formation enthalpies by 0.06 eV per atom and volumes by 1.7% on average. Its competing phases and elements may have used any of our builds. Put on one zero, their energies agreed within 0.13 meV per atom in nine of ten, but about one magnetic run in fifty ended in another state."}}, "run_times": {"relaxation_and_ground_state": ["The learned potential PET-MAD, first guess at the structure, which DFT may not use (10 atoms): 9 s on 4 vCPUs (Intel Xeon).", "r²SCAN+rVV10 single point (10 atoms, 36 k-points, spin-polarised): 15 s on 4 vCPUs (Intel Xeon).", "r²SCAN+rVV10 single point (10 atoms, 135 k-points): 7 s on 16 vCPUs (Intel Xeon).", "r²SCAN+rVV10 relaxation (10 atoms, 36 k-points, 5 steps): 5 s on 16 vCPUs (AMD EPYC).", "r²SCAN+rVV10 single point with band energies (10 atoms, 36 k-points, bands at 86 k-points): 6 s on 16 vCPUs (AMD EPYC).", "r²SCAN+rVV10 single point with band energies (10 atoms, 36 k-points, bands at 25 k-points): 11 s on 4 vCPUs (Intel Xeon).", "Together these used 7.1 vCPU-minutes."]}}